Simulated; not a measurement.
{"formula": "ZrPdSi", "space_group": "Pnma", "property": "Seebeck coefficient against doping and temperature", "of": {"carriers": "electrons"}, "method": {"name": "Boltzmann equation at a constant relaxation time, on HSE06's bands with spin–orbit coupling, as our own script fitted them to its levels and r²SCAN's", "program": "The DFT code and BoltzTraP2 26.3.1", "known_error": "In our tests on five undoped semimetals at 300 K, it had the wrong sign in two, and missed the measured coefficients by 8 to 79 μV/K, while it gave another, Fe₂VAl, a false gap of about 1 eV. In later tests with the DFT code on ScAs and WSi₂, whose bands overlap by over 1 eV, it had the right signs, and missed their small coefficients by up to 7 μV/K. Our only test on a doped crystal whose bands overlap by over 0.1 eV in r²SCAN was Cu₃SbSe₄, which is really a semiconductor, and there it missed measured coefficients by up to 370 μV/K."}, "notes": ["BoltzTraP2 interpolated the bands from 708 k-points that symmetry leaves distinct, and misses further points near the edges by about 5 meV.", "Each mass is that of one parabolic band with as many electrons and the same conductivity or Seebeck coefficient. Those are of the electrons alone, and count the undoped crystal's own among them.", "The values without an axis are for grains of all orientations side by side.", "While one sign of carrier conducts, the coefficient depends on how the relaxation time changes with energy, and not on its length. The second set of values has scattering in proportion to the density of states, which in doped crystals missed measurements by more, nearly always falling short, and sometimes had the wrong sign. Among undoped semimetals it had the measured sign in CoSi, NbP, NbAs, TaAs and ScAs, but on r²SCAN's bands not in Fe₂VAl.", "Doping only moves the Fermi level in the static crystal's bands, which is crude at 10²¹ per cm³. Phonon drag and polarons are left out, and whether the crystal can be so doped or so heated isn't calculated."], "caution": "Some of these results are doubtful; see the notes after them.", "values": {"net_doping_per_cm3": [1e+18, 1e+19, 1e+20, 1e+21], "seebeck_coefficient_microvolt_per_K": {"300 K": [-9, -10, -22, -21], "600 K": [-9, -11, -24, -48], "900 K": [-12, -13, -24, -68]}, "seebeck_coefficient_with_scattering_by_density_of_states_microvolt_per_K": {"300 K": [-18, -18, -19, 16], "600 K": [-32, -31, -28, 21], "900 K": [-33, -33, -29, 14]}, "seebeck_coefficient_by_axis_microvolt_per_K": {"a": {"300 K": [18, 17, 7, -41], "600 K": [38, 37, 24, -70], "900 K": [37, 36, 24, -79]}, "b": {"300 K": [-18, -19, -25, -16], "600 K": [-29, -29, -37, -35], "900 K": [-28, -29, -36, -50]}, "c": {"300 K": [-24, -27, -46, -17], "600 K": [-23, -26, -45, -54], "900 K": [-30, -31, -44, -85]}}, "conductivity_over_relaxation_time_1e18_per_ohm_m_s": {"300 K": [23, 24, 26, 57], "600 K": [28, 28, 29, 56], "900 K": [34, 34, 35, 53]}, "conductivity_over_relaxation_time_by_axis_1e18_per_ohm_m_s": {"a": {"300 K": [20, 20, 19, 33], "600 K": [23, 23, 21, 32], "900 K": [26, 26, 26, 33]}, "b": {"300 K": [35, 35, 39, 84], "600 K": [39, 40, 42, 79], "900 K": [46, 46, 48, 74]}, "c": {"300 K": [16, 16, 19, 56], "600 K": [22, 22, 24, 55], "900 K": [29, 29, 30, 54]}}, "undoped_seebeck_coefficient_microvolt_per_K": {"300 K": -9, "600 K": -9, "900 K": -12}, "undoped_seebeck_coefficient_with_scattering_by_density_of_states_microvolt_per_K": {"300 K": -18, "600 K": -32, "900 K": -33}, "undoped_seebeck_coefficient_by_axis_microvolt_per_K": {"a": {"300 K": 19, "600 K": 38, "900 K": 37}, "b": {"300 K": -18, "600 K": -28, "900 K": -28}, "c": {"300 K": -24, "600 K": -23, "900 K": -30}}, "undoped_conductivity_over_relaxation_time_1e18_per_ohm_m_s": {"300 K": 23, "600 K": 28, "900 K": 34}, "undoped_conductivity_over_relaxation_time_by_axis_1e18_per_ohm_m_s": {"a": {"300 K": 20, "600 K": 23, "900 K": 26}, "b": {"300 K": 35, "600 K": 39, "900 K": 46}, "c": {"300 K": 16, "600 K": 22, "900 K": 29}}, "undoped_carriers_of_each_sign_per_cm3": {"300 K": 1.2e+20, "600 K": 1.7e+20, "900 K": 2.6e+20}, "fermi_level_above_the_conduction_band_bottom_eV": {"300 K": [0.17, 0.18, 0.21, 0.45], "600 K": [0.18, 0.19, 0.21, 0.43], "900 K": [0.2, 0.2, 0.22, 0.39]}, "conductivity_mass_in_electron_masses": {"300 K": [0.25, 0.25, 0.27, 0.49], "600 K": [0.29, 0.29, 0.3, 0.51], "900 K": [0.36, 0.36, 0.38, 0.57]}, "seebeck_mass_in_electron_masses": {"300 K": [0.52, 0.53, 0.6, 0.71], "600 K": [0.58, 0.59, 0.62, 0.88], "900 K": [0.69, 0.69, 0.71, 0.99]}, "highest_power_factor_over_relaxation_time_1e10_W_per_m_K2_s": {"300 K": 2.6, "600 K": 13, "900 K": 25}, "doping_at_that_power_factor_per_cm3": {"300 K": 1e+21, "600 K": 1e+21, "900 K": 1e+21}, "seebeck_coefficient_at_that_power_factor_microvolt_per_K": {"300 K": -21, "600 K": -48, "900 K": -68}, "overlap_of_these_bands_eV": 0.35}, "structure": {"cell": {"a": 6.637, "b": 3.898, "c": 7.614}, "sites": [["Zr", "4c", 0.026, 0.25, 0.1807], ["Pd", "4c", 0.1427, 0.25, 0.5616], ["Si", "4c", 0.2612, 0.25, 0.8774]], "relaxed_in": "r²SCAN", "starting_structure": "a calculated one from the Materials Project"}, "ground_state": {"method": "r²SCAN", "program": "dft", "energy_above_hull_meV_per_atom": 0, "magnetic_order": "none"}, "notes_on_the_results": {"notes": ["The bands are r²SCAN's, corrected by a fit to HSE06's own levels at 42 k-points. Near the edges the fit misses a point that is left out of it by about 8 meV, on average.", "The bands have an overlap of 0.35 eV, against an overlap of 0.33 eV in r²SCAN with spin–orbit coupling. A narrow gap or an overlap can change much with the method, and these results with it.", "Within 0.3 eV of their bottom, the conduction bands have minima at the zone-boundary point k = (0.5, 0, 0.5) (one valley, shared by 2 bands) and at a point near k = (0.02, 0, 0.38) (2 valleys, 0.22 eV higher). Here k is in the reciprocal axes of the conventional cell. Valleys with a barrier of under 15 meV between them count as one.", "If the real crystal has a gap, even HSE06 may leave it too narrow or closed, since the structure was relaxed without one, which can move the bonds that set it.", "The undoped crystal's own electrons and holes change the coefficient by 10 μV/K or more up to 10²⁰ per cm³ at 300 K, up to 10²⁰ at 600 K and up to 10²¹ at 900 K, and the second set's often at heavier doping and lower temperature too. Those values hang on the overlap, and on giving electrons and holes the same relaxation time.", "The undoped values hang on the overlap, and the coefficient above all on the assumption that electrons and holes have the same relaxation time.", "The highest power factor is sought among the dopings of 10¹⁷ to 10²¹ per cm³ that give the coefficient the carriers' own sign, and leave the Fermi level within 0.5 eV of the overlap. At 300, 600 and 900 K it is still rising at one of those limits. At 300, 600 and 900 K its coefficient is under 100 μV/K in size, so the carriers' own conduction of heat would leave a poor thermoelectric."]}, "run_times": {"this_property": ["r²SCAN+SOC single point with band energies, 13 runs (12 atoms, 270 k-points): from 25 s (bands at 19 k-points) to 47 s (bands at 86 k-points) on 16 vCPUs (AMD EPYC), summing to 8.1 min.", "Gaussian-process model of a hybrid's correction to the bands, 3 runs: 2 to 3 s each on 4 vCPUs (Intel Xeon), summing to 8 s.", "HSE06+SOC single point with band energies, 4 runs (12 atoms, 45 k-points, light settings): from 2.4 min to 3.0 min (both of those: bands at 6 k-points) on 16 vCPUs (AMD EPYC), summing to 11 min.", "BoltzTraP2, band interpolation and Boltzmann transport (12 atoms, 11 bands, 708 irreducible k-points): 24 s on 4 vCPUs (Intel Xeon).", "BoltzTraP2, band interpolation and search for valleys (12 atoms, 11 bands, 708 irreducible k-points): 22 s on 4 vCPUs (Intel Xeon).", "Together these used 5.1 vCPU-hours."]}}